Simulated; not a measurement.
{"material": "amorphous Si₇₈Mg₂₂ oxide", "family": "silicate glasses and oxynitrides", "design": {"base": "Si", "second": "Mg", "second_percent": 22, "third": null, "third_percent": 0, "fourth": null, "fourth_percent": 0, "nitrogen": 0}, "nominal_atomic_percent": {"Mg": 7.91, "O": 64.03, "Si": 28.06}, "method": "One cell of this glass, which learned potentials quenched from the melt and DFT then relaxed. One cell's values scatter about the glass's. Springs kept the hot anions from pairing. So fast a quench leaves more disorder than a real glass has, and the composition may really crystallise or unmix. VASP then calculated the cells in r²SCAN+rVV10 at one k-point, without spin. A cell counts as relaxed if no force is over 0.15 eV/Å. A learned potential proposes how the ions follow a strain or a field, and directions in which it slides are pinned. That can leave one cell's modulus a fifth too high. The moduli are Voigt's averages, an upper bound. Neighbours are counted within 1.32 times the cation's usual distance to its three nearest anions, and their means are over the cations. The mean bond length averages each kind of bond's median. The formation energy is from the elements' crystals and molecules, whose runs had their own cutoff and k-meshes, with no correction. The electrons' responses are plain r²SCAN's. The spectrum is of independent electrons on a finer mesh, with the empty bands raised by HSE06's shift. Tauc's line is fitted where α is 30,000 to 200,000 per cm, and no gap is given where it ends well below the cells' lowest transitions. The index is at 633 nm, from ε∞ in a finite field, with that spectrum's dispersion.", "check_against_measurements": {"summary": "Against measurements on dense films and bulk glasses of oxides and oxynitrides, this method's mean error, and its root-mean-square error in a change, were: density 1% low and 5% (45 cases); Young's modulus 18% low and 21% (29 cases); index 1% high and 3% (34 cases); dielectric constant κ 3% low and 37% (76 cases); Tauc gap 13% low and 23% (31 cases, and 1 with no value). Over amorphous materials of all sorts, they were 1% high and 2% for 50 bond lengths, and 1% high and 13% for 53 coordination numbers. No formation energy or thermal conductivity was compared.", "properties": {"density": {"bar": "met", "least_change_taken_as_resolved": "12%"}, "Young's modulus": {"bar": "missed, with an error in a change of 21% (23% among films), against a bar of 11% and 64% for predicting no change", "least_change_taken_as_resolved": "26%"}, "refractive index": {"bar": "missed, with an error in a change of 4.1% among films, against a bar of 3.5% and 19% for predicting no change", "least_change_taken_as_resolved": "7%"}, "dielectric constant κ": {"bar": "missed, with an error in a change of 37% (45% among films), against a bar of 15% and 90% for predicting no change", "least_change_taken_as_resolved": "57%"}, "Tauc gap": {"bar": "missed, with an error in a change of 23%, against a bar of 9% and 39% for predicting no change", "least_change_taken_as_resolved": "26%"}, "mean bond length": {"bar": "missed, with an error in a change of 2.7% among films, against a bar of 2% and 22% for predicting no change", "least_change_taken_as_resolved": "4%"}, "mean coordination number": {"bar": "missed, with an error in a change of 13% (15% among films), against a bar of 10% and 69% for predicting no change", "least_change_taken_as_resolved": "17%"}}}, "atoms_in_the_cell": {"Mg": 8, "O": 64, "Si": 28}, "density_g_per_cm3": 2.229, "youngs_modulus_gpa": 66.938, "mean_coordination": 4.056, "mean_bond_length_angstrom": 1.709, "formation_energy_ev_per_atom": -2.963, "static_dielectric_constant": 4.316, "refractive_index": 1.471, "tauc_gap_ev": 6.66, "bulk_modulus_gpa": 42.369, "shear_modulus_gpa": 27.063, "electronic_dielectric_constant": 2.139, "hse06_gap_between_levels_at_gamma_ev": 5.518, "failures": [], "structure_from_the_learned_potential": {"cubic_cell_side_angstrom": 11.42, "positions_angstrom": {"Mg": [[9.362, 0.473, 6.565], [7.221, 2.179, 5.929], [4.566, 2.965, 5.007], [0.765, 11.266, 6.946], [5.226, 2.942, 10.28], [2.805, 4.834, 2.774], [1.199, 2.3, 1.223], [2.703, 1.448, 9.647]], "O": [[6.735, 4.823, 2.477], [0.98, 1.512, 10.897], [10.528, 2.9, 1.354], [10.569, 10.991, 10.106], [9.214, 5.601, 7.237], [1.178, 5.51, 4.32], [3.769, 6.27, 2.142], [5.66, 1.092, 1.637], [6.963, 9.47, 4.256], [7.162, 10.412, 1.865], [8.771, 2.343, 7.176], [10.798, 1.7, 8.667], [3.981, 1.729, 11.073], [10.408, 10.489, 7.473], [1.861, 4.848, 6.927], [2.604, 8.619, 1.643], [2.181, 6.609, 0.065], [1.431, 0.255, 8.761], [4.785, 9.573, 2.862], [7.326, 8.199, 10.916], [2.814, 6.83, 8.307], [7.188, 7.352, 8.466], [6.51, 3.401, 0.14], [9.236, 8.888, 9.288], [4.137, 0.288, 7.775], [9.199, 6.431, 9.768], [5.019, 10.712, 5.567], [7.575, 0.216, 5.737], [2.478, 10.819, 3.159], [7.784, 4.649, 5.098], [6.158, 1.536, 8.962], [6.626, 7.912, 2.016], [8.498, 2.143, 9.83], [11.296, 5.111, 11.383], [7.017, 0.165, 10.957], [10.007, 5.986, 4.835], [1.895, 4.747, 9.725], [10.798, 5.218, 2.497], [3.435, 1.533, 4.684], [8.754, 4.786, 0.754], [6.44, 5.947, 0.177], [3.728, 10.861, 0.867], [1.092, 1.692, 3.402], [5.467, 2.431, 6.626], [2.301, 10.838, 5.977], [4.663, 7.839, 0.193], [10.064, 1.218, 3.387], [2.885, 6.955, 5.745], [5.205, 7.07, 6.887], [3.935, 2.717, 8.744], [8.674, 3.317, 3.087], [8.348, 1.283, 1.407], [6.789, 9.322, 6.836], [3.417, 4.505, 4.674], [10.012, 4.067, 9.044], [8.286, 11.254, 8.668], [0.127, 6.161, 8.435], [3.706, 9.119, 7.281], [10.996, 3.466, 4.561], [11.126, 1.033, 5.734], [7.676, 7.106, 5.842], [3.079, 1.678, 2.057], [1.98, 4.121, 1.057], [6.346, 2.798, 4.217]], "Si": [[7.501, 0.893, 9.616], [9.359, 2.128, 2.272], [6.6, 10.349, 5.583], [7.036, 0.4, 1.133], [6.691, 7.721, 6.988], [3.381, 9.919, 2.154], [1.522, 5.145, 11.286], [10.292, 4.565, 1.102], [9.67, 10.356, 8.89], [8.209, 7.714, 9.65], [7.307, 3.941, 3.689], [7.107, 4.66, 0.87], [3.334, 7.287, 1.025], [3.73, 10.611, 6.578], [11.053, 5.021, 4.079], [9.475, 2.624, 8.609], [6.376, 9.324, 2.769], [4.167, 0.988, 1.027], [11.198, 1.849, 4.386], [2.589, 0.975, 3.523], [10.023, 5.614, 8.639], [4.875, 1.724, 7.905], [1.683, 5.648, 8.364], [3.651, 7.534, 7.076], [2.376, 5.436, 5.482], [0.213, 0.746, 9.702], [8.672, 5.849, 5.752], [6.23, 7.504, 0.488]]}}, "structure_relaxed_by_dft": {"cubic_cell_side_angstrom": 11.431, "positions_angstrom": {"Mg": [[9.373, 0.476, 6.558], [7.224, 2.171, 5.944], [4.584, 2.972, 5.012], [0.757, 11.282, 6.952], [5.201, 2.969, 10.294], [2.826, 4.821, 2.766], [1.204, 2.294, 1.224], [2.71, 1.42, 9.654]], "O": [[6.755, 4.826, 2.478], [0.994, 1.493, 10.917], [10.545, 2.895, 1.356], [10.564, 11.003, 10.118], [9.234, 5.627, 7.241], [1.182, 5.511, 4.316], [3.8, 6.25, 2.128], [5.657, 1.106, 1.649], [6.964, 9.479, 4.266], [7.15, 10.43, 1.87], [8.78, 2.339, 7.183], [10.811, 1.706, 8.692], [3.984, 1.721, 11.081], [10.408, 10.513, 7.481], [1.855, 4.851, 6.923], [2.618, 8.611, 1.652], [2.194, 6.604, 0.064], [1.423, 0.241, 8.769], [4.787, 9.57, 2.871], [7.336, 8.21, 10.928], [2.822, 6.825, 8.305], [7.188, 7.351, 8.478], [6.495, 3.404, 0.143], [9.232, 8.897, 9.272], [4.135, 0.287, 7.785], [9.211, 6.441, 9.778], [5.023, 10.72, 5.579], [7.58, 0.215, 5.749], [2.481, 10.828, 3.156], [7.803, 4.668, 5.104], [6.152, 1.542, 8.975], [6.64, 7.922, 2.02], [8.499, 2.157, 9.837], [11.311, 5.109, 11.386], [7.017, 0.186, 10.977], [10.02, 6.004, 4.83], [1.895, 4.744, 9.728], [10.806, 5.214, 2.491], [3.472, 1.531, 4.673], [8.762, 4.769, 0.744], [6.464, 5.954, 0.18], [3.74, 10.863, 0.872], [1.102, 1.694, 3.428], [5.47, 2.433, 6.638], [2.297, 10.878, 5.971], [4.675, 7.846, 0.196], [10.08, 1.227, 3.4], [2.889, 6.957, 5.74], [5.207, 7.09, 6.892], [3.92, 2.715, 8.752], [8.695, 3.329, 3.1], [8.349, 1.293, 1.428], [6.799, 9.336, 6.853], [3.422, 4.502, 4.673], [10.023, 4.075, 9.04], [8.282, 11.272, 8.685], [0.134, 6.171, 8.445], [3.685, 9.131, 7.271], [11.007, 3.481, 4.568], [11.134, 1.051, 5.754], [7.684, 7.123, 5.853], [3.069, 1.672, 2.054], [1.982, 4.114, 1.053], [6.367, 2.806, 4.23]], "Si": [[7.497, 0.906, 9.63], [9.373, 2.135, 2.283], [6.603, 10.358, 5.595], [7.034, 0.413, 1.144], [6.697, 7.732, 7.0], [3.386, 9.919, 2.158], [1.526, 5.144, 11.292], [10.304, 4.56, 1.094], [9.665, 10.372, 8.898], [8.214, 7.721, 9.66], [7.326, 3.953, 3.698], [7.115, 4.658, 0.87], [3.35, 7.281, 1.026], [3.725, 10.629, 6.58], [11.063, 5.034, 4.073], [9.486, 2.628, 8.617], [6.38, 9.331, 2.776], [4.166, 0.986, 1.03], [11.213, 1.864, 4.401], [2.596, 0.972, 3.53], [10.037, 5.626, 8.647], [4.872, 1.727, 7.916], [1.686, 5.646, 8.367], [3.649, 7.544, 7.072], [2.378, 5.437, 5.477], [0.213, 0.739, 9.72], [8.69, 5.871, 5.757], [6.244, 7.51, 0.492]]}}, "run_times": ["melt and quench on the learned potential PET-MAD-S 1.6 (with VASP's single points, to correct its pressure), 6 runs (100 atoms): 4,690 to 6,564 s each on 4 vCPUs (AMD EPYC).", "r²SCAN+rVV10 relaxation in VASP, 6 runs (100 atoms): 219 to 513 s each on 16 vCPUs (AMD EPYC, Intel Xeon).", "r²SCAN response to a field in VASP, 4 runs (100 atoms): 860 to 1,780 s each on 16 vCPUs (AMD EPYC, Intel Xeon).", "r²SCAN response to a field in VASP (again, by damped steps, as the Born charges had missed their sum rule), 2 runs (100 atoms): 1,414 to 1,898 s each on 16 vCPUs (AMD EPYC).", "r²SCAN+rVV10 force constants in VASP, 4 runs (100 atoms): 515 to 1,082 s each on 16 vCPUs (AMD EPYC).", "r²SCAN+rVV10 elastic constants in VASP, 6 runs (100 atoms): 725 to 1,249 s each on 16 vCPUs (AMD EPYC, Intel Xeon).", "HSE06 levels in VASP, 4 runs (100 atoms): 118 to 178 s each on 16 vCPUs (AMD EPYC, Intel Xeon).", "r²SCAN optical spectrum in VASP, 4 runs (100 atoms): 382 to 762 s each on 16 vCPUs (AMD EPYC)."]}